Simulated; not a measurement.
{"formula": "C20H8N2S4", "space_group": "P2_1", "property": "band gap", "method": {"name": "HSE06, without phonons or spin–orbit coupling, but for the values that name the coupling", "program": "dft", "known_error": ""}, "notes": ["HSE06's band edges were sought on its k-mesh, at points where the ground state's bands lie at or near their edges, and where its own levels pointed to a narrower gap. So a place that symmetry doesn't fix is usually taken from those bands, and is only rough.", "Coordinates of k are in the reciprocal axes of the conventional cell."], "structure": {"cell": {"a": 12.464, "b": 4.85, "c": 13.243, "beta": 97.3}, "sites": [["C", "2a", 0.0042, 0.0219, 0.099], ["C", "2a", 0.0178, 0.6829, 0.5882], ["C", "2a", 0.0323, 0.3466, 0.8324], ["C", "2a", 0.0445, 0.8838, 0.6592], ["C", "2a", 0.0459, 0.4724, 0.2939], ["C", "2a", 0.0513, 0.6748, 0.2162], ["C", "2a", 0.1402, 0.3326, 0.3321], ["C", "2a", 0.1505, 0.7245, 0.1809], ["C", "2a", 0.2411, 0.3745, 0.2949], ["C", "2a", 0.2466, 0.5772, 0.2166], ["C", "2a", 0.3543, 0.158, 0.9356], ["C", "2a", 0.3749, 0.2936, 0.5814], ["C", "2a", 0.3881, 0.8335, 0.7988], ["C", "2a", 0.3926, 0.642, 0.7192], ["C", "2a", 0.4179, 0.2634, 0.2891], ["C", "2a", 0.4236, 0.4666, 0.211], ["C", "2a", 0.4557, 0.1874, 0.9093], ["C", "2a", 0.4766, 0.4005, 0.5976], ["C", "2a", 0.4773, 1, 0.8319], ["C", "2a", 0.4881, 0.6036, 0.6758], ["H", "2a", 0.0414, 0.676, 0.947], ["H", "2a", 0.0703, 0.5785, 0.5418], ["H", "2a", 0.1151, 0.3435, 0.8158], ["H", "2a", 0.1257, 0.9642, 0.6776], ["H", "2a", 0.3173, 0.2712, 0.9925], ["H", "2a", 0.3432, 0.1435, 0.5253], ["H", "2a", 0.4586, 0.8366, 0.4444], ["H", "2a", 0.514, 0.3358, 0.9437], ["N", "2a", 0.3267, 0.2218, 0.33], ["N", "2a", 0.3379, 0.6206, 0.1763], ["S", "2a", 0.1171, 0.0979, 0.4245], ["S", "2a", 0.1399, 0.9831, 0.0908], ["S", "2a", 0.2821, 0.9007, 0.8668], ["S", "2a", 0.2905, 0.4353, 0.6612]], "relaxed_in": "r²SCAN+rVV10", "starting_structure": "a measured one from the Crystallography Open Database"}, "values": {"band_gap_eV": 2.44, "gap_type": "indirect", "valence_top_at": "near k = (0.42, 0.45, 0.39)", "conduction_bottom_at": "zone-boundary point k = (0, 0, 0.5)", "least_direct_gap_eV": 2.63, "least_direct_gap_at": "near k = (0.2, 0.02, 0.31)", "band_gap_with_spin_orbit_eV": 2.44}, "ground_state": {"method": "r²SCAN+rVV10", "program": "dft", "energy_above_hull_meV_per_atom": 231, "band_gap_eV": 1.88, "magnetic_order": "none"}, "notes_on_the_results": {"notes": ["Spin–orbit coupling doesn't change the gap in r²SCAN on this structure, and so is taken not to change HSE06's."]}, "run_times": {"this_property": ["HSE06 single point with band energies (68 atoms, 8 k-points, bands at 6 k-points): 72 s on 32 vCPUs (Intel Xeon).", "r²SCAN single point, 2 runs (68 atoms): 16 s (12 k-points) and 50 s (48 k-points) on 16 vCPUs (Intel Xeon).", "r²SCAN single point with band energies, 3 runs (68 atoms, 12 k-points): from 33 s (bands at 20 k-points) to 84 s (bands at 50 k-points) on 16 vCPUs (Intel Xeon), summing to 3.3 min.", "r²SCAN+SOC single point with band energies (68 atoms, 12 k-points, with a search for the band edges over many further k-points): 6.5 min on 16 vCPUs (Intel Xeon).", "Together these used 3.5 vCPU-hours.", "Of these, the runs added for a study of the band edges with spin–orbit coupling (methods run: r²SCAN, r²SCAN+SOC) used 2.9 vCPU-hours.", "A calculation may also rest on runs that weren't added for it."]}}